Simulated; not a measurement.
{"formula": "ZnGa2Se4", "space_group": "I-4", "property": "surface energy and band edges", "of": {"face": "(1 1 0)", "terminations": ["GaSe2, with Se at 1.89 Å beneath it as cut", "Se, with ZnGa at 0.08 Å beneath it as cut"]}, "method": {"name": "r²SCAN on a slab", "program": "dft"}, "notes": ["The cut breaks 4.6 Ga–Se (2.42 Å) and 2.3 Zn–Se (2.47 Å) bonds per nm², for the two new faces together.", "The slab's two sides differ, so its energy and stress are their means, and any pair of numbers is in the order of the terminations.", "The slab is bare and stoichiometric. A learned potential (PET-OMat) chose its cut.", "The remaining notes are on the crystal's structure and ground state.", "The gap in r²SCAN is typically 20 to 30% too narrow, by our tests."], "caution": "Some of these results are doubtful; see the notes after them.", "values": {"mean_surface_energy_J_per_m2": null, "ionisation_energy_eV": null, "electron_affinity_eV": null}, "structure": {"cell": {"a": 5.569, "c": 10.929}, "sites": [["Zn", "2a", 0, 0, 0], ["Ga", "2b", 0, 0, 0.5], ["Ga", "2c", 0, 0.5, 0.25], ["Se", "8g", 0.2362, 0.257, 0.6322]], "relaxed_in": "r²SCAN", "starting_structure": "a calculated one from the Materials Project", "slab": {"atoms": 42, "thickness_A": 23.6, "surface_cell": {"a": 6.74, "b": 6.74, "gamma": 108.4}}}, "ground_state": {"method": "r²SCAN", "program": "dft", "energy_above_hull_meV_per_atom": 0, "magnetic_order": "none"}, "notes_on_the_results": {"notes": ["As cut, the slab has an electric field inside, from a polar cut or from charge that passes between its sides, and it wasn't relaxed. Another termination of this face needn't have one. Such a field tilts a slab's levels, and makes its energy depend on its thickness. So its figures are unreliable, and none is given as a value."], "on_the_method": {"known_error": "None applies, since it gives no value."}}, "run_times": {"this_property": ["The learned potential PET-OMat, first guess at the structure, which DFT may not use (7 atoms): 9 s on 4 vCPUs (AMD EPYC).", "The learned potential PET-OMat, screening and relaxations of candidate slabs, 5 runs (at most 128 atoms): from 57 s (1 face) to 4.2 min (13 faces) on 16 vCPUs (AMD EPYC), summing to 9.0 min.", "r²SCAN single point, 23 runs: from 16 s (42 atoms, 3 k-points, cell with vacuum) to 3.4 min (35 atoms, 90 k-points, cell with vacuum) on 16 vCPUs (AMD EPYC), summing to 26 min.", "r²SCAN single point, 9 runs: from 10 s (7 atoms, 63 k-points) to 71 s (28 atoms, 8 k-points, cell with vacuum) on 4 vCPUs (AMD EPYC), summing to 4.1 min.", "r²SCAN relaxation in a fixed cell, 8 runs (6 k-points, cell with vacuum): from 23 s (28 atoms, 6 steps) to 2.5 min (84 atoms, 5 steps) on 16 vCPUs (AMD EPYC), summing to 11 min.", "r²SCAN single point with band energies, 4 runs (cell with vacuum): from 74 s (42 atoms, 8 k-points, bands at 18 k-points) to 4.7 min (84 atoms, 6 k-points, bands at 17 k-points) on 16 vCPUs (AMD EPYC), summing to 12 min.", "r²SCAN single point with band energies (7 atoms, 4×4×4 k-mesh, bands at 1 k-point): 10 s on 4 vCPUs (AMD EPYC).", "HSE06 single point with band energies (7 atoms, 4×4×4 k-mesh, bands at 2 k-points): 33 s on 16 vCPUs (AMD EPYC).", "HSE06 single point, 3 runs (cell with vacuum): from 9.8 min (28 atoms, 6 k-points) to 21 min (56 atoms, 2 k-points) on 16 vCPUs (AMD EPYC), summing to 43 min.", "HSE06 single point (56 atoms, 4 k-points, cell with vacuum): 52 min on 32 vCPUs (AMD EPYC).", "Together these used 55 vCPU-hours.", "These runs were for 8 cuts of its faces together."]}}